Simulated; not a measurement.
{"formula": "Tl2YNpCl8", "space_group": "P2/m", "property": "orbital make-up of the electronic states", "method": {"name": "r²SCAN+U (U = 1 eV on Np), with Löwdin's projections of the states", "program": "dft", "known_error": "We haven't tested it with a U on an f shell, and without a U another choice of orbitals often changes a share by 10 to 60% of itself, and typically moves a centre by 0.1 eV, or by 0.3 for an early metal's d and 0.7 for a metal's p."}, "notes": ["The DFT code projects the states on free atoms' orbitals, made orthogonal by Löwdin's method, and our own script averages over energy, so counts and shares are approximate.", "A shell's centre is the mean energy of the middle 80% of its filled states, over all its element's atoms, and its marks are the means around their 10% and 90% points. Its count includes its share of the bonds, so a formally empty shell has one too.", "Energies are from the valence-band top, and states are counted down to −12 eV, or −17 for Tl 6s, Tl 6p, Y 4d, Np 6d and Cl 3p. A shell may have gaps between its marks, so its centre is a mean and needn't be a level. Weight in a distant band can pull a mark far out, and the centre too.", "The U lowers the filled states of the shell that it acts on and raises the empty ones, so these figures depend on its size.", "In reality the 5f states of Np are much changed by spin–orbit coupling and by correlation, which are left out, so their figures are only a rough guide.", "The shares of the highest filled and the lowest empty state are means over any states that are degenerate with them. Those within 0.3 eV can differ, since a flatter band nearby can outweigh that state.", "The rest of the states lies in shells that aren't named, such as most elements' outer s, or in no orbital, as between the atoms. Most metals' empty p shells aren't projected on, so their neighbours' counts and shares take in part of that weight.", "The d shells of Y and Np are wide enough to take in part of the neighbours' states, so their weight in the filled states can be too high.", "These states are calculated without spin–orbit coupling, which would split Tl 6p.", "The remaining notes are on the crystal's structure and ground state.", "The ground state's moments on neptunium are the spins alone, without the orbital moments that spin–orbit coupling brings. The real moments on neptunium, and their order, may be quite different, or they may vanish.", "With spin–orbit coupling a gap in r²SCAN+U is usually too narrow, so it needn't be nearer the real one than the gap without.", "r²SCAN+U can choose the wrong magnetic order, or give one to a crystal that really has none."], "caution": "The crystal's structure or ground state is in some doubt; see the notes after the results.", "values": {"filled_shells": {"Tl 6s": {"electrons_per_atom": 1.9, "centre_eV": -3.98, "lower_mark_eV": -5.4, "upper_mark_eV": -1.4}, "Tl 6p": {"electrons_per_atom": 0.7, "centre_eV": null, "lower_mark_eV": null, "upper_mark_eV": -2.4}, "Y 4d": {"electrons_per_atom": 1.6, "centre_eV": null, "lower_mark_eV": null, "upper_mark_eV": -2.5}, "Np 6d": {"electrons_per_atom": 1.6, "centre_eV": null, "lower_mark_eV": null, "upper_mark_eV": -2.7}, "Np 5f": {"electrons_per_atom": 4.2, "centre_eV": -0.38, "lower_mark_eV": -1.9, "upper_mark_eV": -0.1}, "Cl 3p": {"electrons_per_atom": 5.4, "centre_eV": -3.03, "lower_mark_eV": -4.2, "upper_mark_eV": -1.9}}, "shares_within_0.3_eV_of_the_valence_band_top_percent": {"Np 5f": 86, "Cl 3p": 12, "Tl 6s": 1, "Tl 6p": 1, "the rest": 1}, "shares_within_0.3_eV_of_the_conduction_band_bottom_percent": {"Np 5f": 81, "Y 4d": 6, "Np 6d": 5, "Cl 3p": 3, "Tl 6p": 2, "the rest": 3}, "shares_of_the_highest_filled_state_percent": {"Np 5f": 77, "Cl 3p": 18, "Tl 6s": 3, "Tl 6p": 1, "the rest": 1}, "shares_of_the_lowest_empty_state_percent": {"Np 5f": 93, "Y 4d": 3, "Tl 6p": 2, "Cl 3p": 1, "the rest": 2}, "other_spins_edge_below_the_valence_band_top_eV": 1.23, "other_spins_edge_above_the_conduction_band_bottom_eV": 0.27, "top_and_bottom_have_opposite_spins": false}, "structure": {"cell": {"a": 6.423, "b": 8.404, "c": 7.516, "beta": 90.63}, "sites": [["Tl", "2i", 0, 0.2431, 0], ["Y", "1g", 0.5, 0, 0.5], ["Np", "1h", 0.5, 0.5, 0.5], ["Cl", "2m", 0.2877, 0, 0.2061], ["Cl", "2n", 0.2704, 0.5, 0.1958], ["Cl", "4o", 0.2673, 0.2415, 0.6253]], "relaxed_in": "r²SCAN+U (U = 1 eV on Np)", "starting_structure": "a calculated one from the Alexandria database"}, "ground_state": {"method": "r²SCAN+U", "program": "dft", "energy_above_hull_meV_per_atom": 83, "magnetic_order": "ferromagnetic", "kind_of_order_is_decided_in_this_method": false}, "notes_on_the_results": {"notes": ["Part of Tl 6p lies far down, among the s bands, which pull its lower mark down to −15.0 eV, and can pull its centre too, which comes out at −5.52 eV, so neither is given as a value.", "Part of Y 4d lies far down, among the s bands, which pull its lower mark down to −15.2 eV, and can pull its centre too, which comes out at −4.94 eV, so neither is given as a value.", "Part of Np 6d lies far down, among the s bands, which pull its lower mark down to −15.4 eV, and can pull its centre too, which comes out at −5.60 eV, so neither is given as a value.", "The remaining notes are on the crystal's structure and ground state.", "The magnetic order is undecided, since the lowest states are too close to rank with confidence.", "The electrons with a U may settle in several states, and this is the lowest that a search found in this cell."]}, "run_times": {"this_property": ["r²SCAN+U single point with density of states (12 atoms, 48 k-points, 504-point k-mesh for the density of states, spin-polarised): 79 s on 16 vCPUs (Intel Xeon)."]}}